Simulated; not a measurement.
{"formula": "LaRhSi2", "space_group": "Cmcm", "property": "Bader charges", "method": {"name": "r²SCAN, with Bader's analysis of the density", "program": "our DFT code", "known_error": "In our tests on over 100 crystals, our DFT code's and VASP's mean charges of an element differed by 0.01 e in the median, and by about 0.3 e at most, in perchlorates, where our DFT code's match a calculation with all the electrons."}, "notes": ["Sites are numbered by element in the order of the structure's list, and are given only where an element's atoms differ by 0.05 e or more.", "A Bader charge is not an oxidation state: in a salt it's usually smaller, and in an alloy it also counts how the atoms share the space.", "Our own script averages the atoms' charges, and gives any maximum of the density on a bond between two like atoms of a non-metal or metalloid to those atoms.", "Electrons between the atoms, as in an electride, count as an atom's unless the density has a maximum there."], "structure": {"cell": {"a": 4.339, "b": 16.952, "c": 4.204}, "sites": [["La", "4c", 0, 0.1058, 0.25], ["Rh", "4c", 0, 0.3192, 0.25], ["Si", "4c", 0, 0.4598, 0.25], ["Si", "4c", 0, 0.7505, 0.25]], "relaxed_in": "r²SCAN", "starting_structure": "a calculated one from the Open Quantum Materials Database"}, "values": {"mean_charges_e": {"La": 1.54, "Rh": -1.35, "Si": -0.09}, "charges_of_unlike_sites_e": {"Si1": -0.58, "Si2": 0.39}, "mean_basin_volumes_Å3": {"La": 21.1, "Rh": 20.7, "Si": 17.7}}, "ground_state": {"method": "r²SCAN", "program": "our DFT code", "energy_above_hull_meV_per_atom": 5, "magnetic_order": "none"}, "run_times": {"this_property": ["Our DFT code, r²SCAN single point with Bader charges (8 atoms, 540 k-points): 12 s on 4 vCPUs (AMD EPYC)."]}}